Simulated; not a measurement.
{"formula": "Nb2V4C3S3", "space_group": "C2/c", "property": "Bader charges", "method": {"name": "r²SCAN, with Bader's analysis of the density", "program": "our DFT code", "known_error": "In our tests on over 100 crystals, our DFT code's and VASP's mean charges of an element differed by 0.01 e in the median, and by about 0.3 e at most, in perchlorates, where our DFT code's match a calculation with all the electrons."}, "notes": ["A Bader charge is not an oxidation state: in a salt it's usually smaller, and in an alloy it also counts how the atoms share the space.", "Our own script averages the atoms' charges, and gives any maximum of the density on a bond between two like atoms of a non-metal or metalloid to those atoms.", "Electrons between the atoms, as in an electride, count as an atom's unless the density has a maximum there.", "The remaining notes are on the crystal's structure and ground state.", "r²SCAN can give a metal moments that are too large, or that the real one lacks, and can choose the wrong order."], "structure": {"cell": {"a": 9.619, "b": 5.516, "c": 11.561, "beta": 106.02}, "sites": [["Nb", "8f", 0.0489, 0.0814, 0.9011], ["V", "8f", 0.116, 0.4175, 0.091], ["V", "8f", 0.2231, 0.4157, 0.4069], ["C", "4c", 0.25, 0.25, 0], ["C", "8f", 0.0845, 0.2659, 0.4972], ["S", "4e", 0, 0.5681, 0.25], ["S", "8f", 0.1752, 0.0906, 0.2511]], "relaxed_in": "r²SCAN", "starting_structure": "a calculated one from the Open Quantum Materials Database"}, "values": {"mean_charges_e": {"Nb": 1.64, "V": 1.42, "C": -1.82, "S": -1.18}, "mean_basin_volumes_Å3": {"Nb": 11.7, "V": 8.7, "C": 11.5, "S": 18.2}}, "ground_state": {"method": "r²SCAN", "program": "our DFT code", "energy_above_hull_meV_per_atom": 114, "magnetic_order": "antiferromagnetic"}, "run_times": {"this_property": ["Our DFT code, r²SCAN single point with Bader charges (48 atoms, 192 k-points, spin-polarised): 8.5 min on 16 vCPUs (Intel Xeon)."]}}